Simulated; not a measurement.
{"formula": "IrTlPbH6", "space_group": "P3m1", "property": "orbital make-up of the electronic states", "method": {"name": "r²SCAN, with Löwdin's projections of the states", "program": "our DFT code", "known_error": "In our tests on 61 crystals, our DFT code and VASP agreed within 0.05 eV on a centre and 1 point on a share nine times in ten, but another choice of orbitals often changes a share by 10 to 60% of itself, and typically moves a centre by 0.1 eV, or by 0.3 for an early metal's d and 0.7 for a metal's p."}, "notes": ["Our DFT code projects the states on free atoms' orbitals, made orthogonal by Löwdin's method, and our own script averages over energy, so counts and shares are approximate.", "A shell's centre is the mean energy of the middle 80% of its filled states, over all its element's atoms, and its marks are the means around their 10% and 90% points. Its count includes its share of the bonds, so a formally empty shell has one too.", "Energies are from the valence-band top, and states are counted down to −12 eV, or −17 for Tl 6s, Tl 6p, Pb 6s and Pb 6p. A shell may have gaps between its marks, so its centre is a mean and needn't be a level. Weight in a distant band can pull a mark far out, and the centre too.", "The shares of the highest filled and the lowest empty state are means over any states that are degenerate with them. Those within 0.3 eV can differ, since a flatter band nearby can outweigh that state.", "The rest of the states lies in shells that aren't named, such as most elements' outer s, or in no orbital, as between the atoms. Most metals' empty p shells aren't projected on, so their neighbours' counts and shares take in part of that weight.", "These states are calculated without spin–orbit coupling, which would split Ir 5d, Pb 6p and Tl 6p.", "The remaining notes are on the crystal's structure and ground state.", "The gap in r²SCAN is typically 20 to 30% too narrow, by our tests.", "With spin–orbit coupling a gap in r²SCAN is usually too narrow, so it needn't be nearer the real one than the gap without."], "structure": {"cell": {"a": 5.007, "c": 5.516}, "sites": [["Ir", "1a", 0, 0, 0], ["Tl", "1b", "1/3", "2/3", 0.3449], ["Pb", "1c", "2/3", "1/3", 0.8129], ["H", "3d", 0.158, 0.842, 0.8305], ["H", "3d", 0.8466, 0.1534, 0.1848]], "relaxed_in": "r²SCAN", "starting_structure": "a calculated one from the Alexandria database"}, "values": {"filled_shells": {"Ir 5d": {"electrons_per_atom": 8.0, "centre_eV": -2.1, "lower_mark_eV": -5.0, "upper_mark_eV": -0.4}, "Tl 6s": {"electrons_per_atom": 1.9, "centre_eV": -3.64, "lower_mark_eV": -5.9, "upper_mark_eV": -0.6}, "Tl 6p": {"electrons_per_atom": 0.9, "centre_eV": -2.95, "lower_mark_eV": -7.7, "upper_mark_eV": -0.8}, "Pb 6s": {"electrons_per_atom": 1.9, "centre_eV": -6.39, "lower_mark_eV": -8.8, "upper_mark_eV": -0.6}, "Pb 6p": {"electrons_per_atom": 1.6, "centre_eV": -2.95, "lower_mark_eV": -6.1, "upper_mark_eV": -0.6}, "H 1s": {"electrons_per_atom": 1.1, "centre_eV": -3.21, "lower_mark_eV": -6.9, "upper_mark_eV": -0.5}}, "shares_within_0.3_eV_of_the_valence_band_top_percent": {"Ir 5d": 39, "H 1s": 35, "Pb 6s": 11, "Pb 6p": 8, "Tl 6s": 4, "Tl 6p": 1, "the rest": 2}, "shares_within_0.3_eV_of_the_conduction_band_bottom_percent": {"Pb 6p": 39, "Tl 6p": 27, "Ir 5d": 13, "H 1s": 10, "Pb 6s": 5, "Tl 6s": 3, "the rest": 3}, "shares_of_the_highest_filled_state_percent": {"H 1s": 43, "Ir 5d": 25, "Pb 6p": 13, "Pb 6s": 11, "Tl 6s": 3, "Tl 6p": 3, "the rest": 2}, "shares_of_the_lowest_empty_state_percent": {"Pb 6p": 33, "Tl 6p": 29, "Ir 5d": 15, "H 1s": 11, "Pb 6s": 5, "Tl 6s": 4, "the rest": 3}}, "ground_state": {"method": "r²SCAN", "program": "our DFT code", "energy_above_hull_meV_per_atom": 0, "magnetic_order": "none"}, "run_times": {"this_property": ["Our DFT code, r²SCAN single point with density of states (9 atoms, 180 k-points, 1,690-point k-mesh for the density of states): 17 s on 16 vCPUs (Intel Xeon)."]}}